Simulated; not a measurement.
{"formula": "SrCa3Rh", "space_group": "P-1", "property": "electric field gradients and quadrupole couplings", "method": {"name": "r²SCAN", "program": "dft", "known_error": "In our tests on 74 crystals, 83 quadrupole couplings of various elements lay typically 10% from the measured ones, and within 25% four times in five, though small ones can be far off."}, "notes": ["The gradients are for atoms at rest. Vzz is the tensor's principal value of largest size. A coupling is the size of eQVzz/h, for the isotope's tabulated quadrupole moment Q (Stone, IAEA, INDC(NDS)-0833, 2021). A site's number counts its element's sites in the structure's order."], "caution": "Some of these results are doubtful; see the notes after them.", "structure": {"cell": {"a": 6.889, "b": 7.76, "c": 7.909, "alpha": 65.27, "beta": 78.32, "gamma": 69.99}, "sites": [["Sr", "2i", 0.4898, 0.2516, 0.711], ["Ca", "1a", 0, 0, 0], ["Ca", "1c", 0, 0.5, 0], ["Ca", "2i", 0.0399, 0.2652, 0.4876], ["Ca", "2i", 0.4507, 0.7196, 0.811], ["Rh", "2i", 0.2082, 0.5946, 0.2155]], "relaxed_in": "r²SCAN", "starting_structure": "a calculated one from the Alexandria database"}, "values": {"sites": {"Sr": {"Vzz_1e21_V_per_m2": -2.75, "asymmetry": 0.25, "isotope": "87Sr", "quadrupole_coupling_size_MHz": 20.3, "highest_NQR_line_MHz": 3.36}, "Ca1": {"Vzz_1e21_V_per_m2": -3.88, "asymmetry": 0.24, "Vzz_axis": "towards a neighbouring Rh", "isotope": "43Ca", "quadrupole_coupling_size_MHz": 3.83, "highest_NQR_line_MHz": 0.815}, "Ca2": {"Vzz_1e21_V_per_m2": -4.28, "asymmetry": 0.13, "Vzz_axis": "towards a neighbouring Rh", "isotope": "43Ca", "quadrupole_coupling_size_MHz": 4.23, "highest_NQR_line_MHz": 0.904}, "Ca3": {"Vzz_1e21_V_per_m2": 2.03, "asymmetry": 0.52, "Vzz_axis": "at 84° to its shortest bond (to Rh)", "isotope": "43Ca", "quadrupole_coupling_size_MHz": 2.0, "highest_NQR_line_MHz": 0.417}, "Ca4": {"Vzz_1e21_V_per_m2": -1.75, "asymmetry": 0.84, "Vzz_axis": "at 30° to its shortest bond (to Rh)", "isotope": "43Ca", "quadrupole_coupling_size_MHz": 1.73, "highest_NQR_line_MHz": 0.342}, "Rh": {"Vzz_1e21_V_per_m2": 2.46, "asymmetry": 0.6}}}, "ground_state": {"method": "r²SCAN", "program": "dft", "energy_above_hull_meV_per_atom": 37, "magnetic_order": "none"}, "notes_on_the_results": {"notes": ["At Sr and Rh, a coarser mesh of k-points may change the gradient by up to a quarter, or by 0.04 × 10²¹ V/m² where it is small.", "Where the asymmetry is near 1, Vzz's sign and axis say little."]}, "run_times": {"this_property": ["r²SCAN single point with electric field gradients, 2 runs (10 atoms): 26 s (560 k-points) and 52 s (1,200 k-points) on 16 vCPUs (AMD EPYC)."]}}